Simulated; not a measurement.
{"formula": "Sc2NbCu", "space_group": "P4/mmm", "property": "relaxed structure and formation energy", "method": {"name": "r²SCAN", "program": "dft", "known_error": "On alloys and other crystals with few anions or none in our tests, it missed measured formation enthalpies by 0.05 eV per atom and volumes by 1.5% on average. Its competing phases and elements may have used any of our builds. Put on one zero, their energies agreed within 0.13 meV per atom in nine of ten, but about one magnetic run in fifty ended in another state."}, "notes": ["A learned potential took the relaxation's first steps, and DFT finished it. No distortion of lower symmetry was looked for, except any that an order of spins or orbitals brings, so the crystal may be unstable against one.", "The hull is built from a list of measured and predicted phases of these elements, in the same method. Most of those were relaxed by a learned potential and then loosely by DFT, which in a few left the potential's cell as it was.", "In our tests the cohesive energies of 22 transition metals missed by 0.4 eV per atom on average, and a compound carries its elements' errors in proportion.", "The states at the Fermi level are averaged over about 0.1 eV.", "The formation energy is relative to hcp Sc (ferromagnetic in r²SCAN, unlike the real metal; the moments lower that metal by about 40 meV per Sc atom), bcc Nb and fcc Cu.", "Our list of phases has no other structure of this formula, so none was compared."], "structure": {"cell": {"a": 3.085, "c": 7.845}, "sites": [["Sc", "2g", 0, 0, 0.2776], ["Nb", "1c", 0.5, 0.5, 0], ["Cu", "1d", 0.5, 0.5, 0.5]], "relaxed_in": "r²SCAN", "before_relaxation": {"source": "a calculated one from the Alexandria database", "space_group": "P4/mmm", "cell": {"a": 3.095, "c": 7.876}, "sites": [["Sc", "2g", 0, 0, 0.2748], ["Nb", "1c", 0.5, 0.5, 0], ["Cu", "1d", 0.5, 0.5, 0.5]]}}, "values": {"formation_energy_eV_per_atom": -0.04, "energy_above_hull_meV_per_atom": 114, "cohesive_energy_eV_per_atom": 4.64, "band_gap_eV": 0.0, "states_at_fermi_level_per_eV_per_atom": 0.77, "unenhanced_sommerfeld_coefficient_mJ_per_K2_per_mol_of_atoms": 1.82, "density_g_per_cm3": 5.48, "volume_Å3_per_atom": 18.66, "magnetic_order": "none", "dimensions_of_bonding": 3, "is_polar": false, "nearest_neighbours_Å": {"Sc–Cu": 2.79, "Sc–Nb": 3.08}, "neighbours": {"Sc": "4 Cu at 2.79 Å, 4 Nb at 3.08 Å and 5 Sc (4 at 3.08 and 1 at 3.49 Å)", "Nb": "8 Sc at 3.08 Å and 4 Nb at 3.08 Å [cuboctahedron]", "Cu": "8 Sc at 2.79 Å and 4 Cu at 3.08 Å [distorted cuboctahedron]"}, "shortest_distances_of_other_pairs_Å": {"Nb–Cu": 3.92}, "lowest_mixture_of_other_formulas": [{"formula": "Sc2Cu", "space_group": "Pnma", "share_of_atoms": 0.75, "formation_energy_eV_per_atom": -0.205, "structure_is_by_analogy": true}, {"formula": "Nb", "share_of_atoms": 0.25}], "energy_above_that_mixture_meV_per_atom": 114}, "notes_on_the_results": {"notes": ["No lower state came from starting with parallel or opposed spins."]}, "run_times": {"relaxation_and_ground_state": ["The learned potential PET-MAD, first guess at the structure, which DFT may not use (4 atoms): 12 s on 4 vCPUs (Intel Xeon).", "r²SCAN single point, 11 runs: from 4 s (4 atoms, 128 k-points, spin-polarised) to 13 s (8 atoms, 256 k-points, spin-polarised, light settings) on 4 vCPUs (AMD EPYC), summing to 71 s.", "r²SCAN relaxation (4 atoms, 486 k-points, 5 steps): 7 s on 4 vCPUs (AMD EPYC).", "r²SCAN relaxation (4 atoms, 2,700 k-points, 4 steps): 8 s on 16 vCPUs (AMD EPYC).", "r²SCAN single point with band energies (4 atoms, 588 k-points, bands at 270 k-points): 6 s on 4 vCPUs (AMD EPYC).", "Together these used 8.5 vCPU-minutes."]}}